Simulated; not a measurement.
{"film": "amorphous Al₂O₃", "guest": "Re", "charge": "+2", "method": "Plane-wave PAW DFT in our DFT code, at Γ, in fixed periodic cells with one added atom of the guest. Many starts were proposed by a learned potential, and r²SCAN found every structure here, with a cutoff of 330 eV, coarse grids and a held total spin. Energies are single points at those structures, with a free spin and the program's search for lower electronic states, in r²SCAN, r²SCAN+rVV10 and PBEsol at 570 eV, and in HSE06 and DD-PBE0 at 510 eV. (The cutoffs are smooth, and the program's warnings quote their upper ends, 10% higher.) Another method may prefer another site, spin or path than r²SCAN's. DD-PBE0 is PBE0 with 1/ε∞ of exact exchange, here 0.36. A full shell with a wide gap was tested for a magnetic state only in r²SCAN. There is no spin–orbit coupling, and no thermal or zero-point term. A cell's highest filled and lowest empty Kohn–Sham levels are given where they lie at the guest, shifted for its images, which can put them outside the gap.", "cells": "The film is modelled by 6 periodic cells, with no surface, which were chosen from 8 for a low energy and a wide gap. First the learned potential PET-MAD-S 1.6 quenched them from the melt at a median rate of about 60 K/ps, with springs to keep hot anions from pairing. r²SCAN, in an earlier build of our DFT code, then aged each by keeping whichever of over 100 local disturbances lowered it, and r²SCAN+rVV10 relaxed it to zero stress. This record uses 4 of them.", "check_against_measurements": "This film and charge haven't been checked. In the method's main check, which it missed, singly charged ions' barriers in SiO₂ and As₂Se₃ were about a quarter too low. Six looser comparisons were from 56% too low to 31% too high, and four disputed or doubtful measurements were missed by factors of 2 to 9.", "known_errors": "Cells' barriers scatter by a median 21% of their mean. A missed chain leaves a barrier too high, and a missed site too low. Searched twice as hard from another seed, 11 barriers under 2.8 eV moved by a mean of 7% (37% at worst). Higher ones are usually too high: 11 moved by a mean of 12% (39% at worst), mostly downwards. The RPA, at r²SCAN's structures, differed from 113 full shells' barriers by a mean of 4%, and VASP's r²SCAN from 14 barriers by 1%. In cells four times as large, 9 barriers at charge +1 moved by a mean of 1.4%, and 3 other saddles weren't found again. Real films have rarer and deeper traps, and other defects, than a few small cells do.", "film_alone": {"atoms_in_a_cell": {"Al": 44, "O": 66}, "density_g_per_cm3": 3.18, "r²SCAN_permittivity_at_Γ_as_a_median_of_three_cells": {"static": 7.99, "optical": 2.79}, "gap_at_Γ_eV": {"r²SCAN": 4.46, "r²SCAN+rVV10": 4.38, "PBEsol": 3.7, "HSE06": 5.53, "DD-PBE0": 7.41}}, "definitions": "A cell's barrier is the highest top on the lowest chain of hops found that takes the guest from its lowest site to a site at least 10 Å away, and counts from the lowest site. The search, in r²SCAN, pulled the guest from the low sites in many directions, ran elastic bands between some of them, converged the saddles that mattered, and relaxed to both sides of each. The other methods were run only at the first site and r²SCAN's one or two highest tops, so they can miss their own highest. It's that atom's own barrier, with no field and no other defect. The charge is the whole cell's, and the barrier has no correction for its images. The film's strain energy is that of its atoms as they stand, with the guest taken away, over the untouched film. Its lasting change compares the last site with the first, each emptied and relaxed. Two of the film's atoms count as bonded up to 0.33 Å over their covalent radii's sum, unless both are Si, Ge, B or P and they share two or more N, O or C neighbours. A bond is listed as broken or made only if their distance also changes by over 0.5 Å, and a metal's contacts with metals, Si or Ge aren't listed.", "this_charge's_mean_energy_over_the_stablest_at_mid-gap_eV": {"HSE06": 0.35}, "methods_spread_percent_of_r²SCAN's": 10, "methods_agree_on_the_cells'_order": false, "by_cell": {"cell 1": {"search": "11 paths that a learned potential proposed, 269 pulls and 19 bands met 154 sites and 42 converged saddles, in 11,111 force calls, of which the last 5,354 gained little or nothing.", "r²SCAN": {"lowest_site": {"film's_bonds_changed": {"broken": {"Al–O": 1}}, "guest's_Bader_charge_e": 1.13, "cell's_moment_μB": 3.0, "guest's_Hirshfeld_moment_μB": 2.35, "highest_filled_level": {"over_the_film's_valence_edge_eV": 0.48, "share_on_the_guest": 0.62}, "lowest_empty_level": {"over_the_film's_valence_edge_eV": 2.58, "share_on_the_guest": 0.71}, "film's_strain_energy_eV": 3.65}, "highest_top": {"distance_from_the_lowest_site_Å": 3.7, "film's_bonds_changed_since_then": {"broken": {"Al–O": 1}, "made": {"Al–O": 1}}, "guest's_Bader_charge_e": 0.96, "cell's_moment_μB": 3.0, "guest's_Hirshfeld_moment_μB": 2.22, "highest_filled_level": {"over_the_film's_valence_edge_eV": 0.44, "share_on_the_guest": 0.57}, "lowest_empty_level": {"over_the_film's_valence_edge_eV": 2.27, "share_on_the_guest": 0.55}, "film's_strain_energy_eV": 3.81}, "hops": [{"top_eV": 2.82, "next_site_eV": 2.68, "guest_moves_Å": 2.7, "film's_largest_move_Å": 0.6, "lesser_sites_passed": 2}, {"top_eV": 3.72, "next_site_eV": 0.9, "neighbours_there_Å": "O 1.99, O 2.01, O 2.17, O 2.19, Al 2.49, Al 2.60, O 2.72", "guest_moves_Å": 3.5, "film's_largest_move_Å": 0.7, "lesser_sites_passed": 5}, {"top_eV": 2.11, "top_is": "the highest point of a pull or a band, as no saddle converged", "next_site_eV": 1.34, "guest_moves_Å": 0.9, "film's_largest_move_Å": 0.7}, {"top_eV": 2.44, "neighbours_at_the_top_Å": "O 1.99, O 2.02, O 2.16, O 2.27", "next_site_eV": 1.41, "neighbours_there_Å": "O 1.99, O 2.04, O 2.12, O 2.22, Al 2.94", "guest_moves_Å": 0.9, "film's_largest_move_Å": 1.6}, {"top_eV": 1.77, "next_site_eV": 0.84, "neighbours_there_Å": "O 1.95, O 2.03, O 2.06, O 2.10", "guest_moves_Å": 1.4, "film's_largest_move_Å": 0.7, "lesser_sites_passed": 2}, {"top_eV": 2.73, "neighbours_at_the_top_Å": "O 1.98, O 2.02, O 2.02", "next_site_eV": 2.01, "neighbours_there_Å": "O 2.06, O 2.06, O 2.12, O 2.20", "guest_moves_Å": 3.0, "film's_largest_move_Å": 1.2, "lesser_sites_passed": 4}], "film's_bonds_changed_at_the_end": {"broken": {"Al–O": 5}, "made": {"Al–O": 7}}, "lasting_change_in_the_film_eV": 2.09}}}, "doubts": ["Some of these results are doubtful; see the notes after them."], "notes_on_the_results": {"doubts": ["In cell 1 the guest leaves the film damaged, so a lower way probably exists, which may be a collective one.", "At the highest top in cell 2, the state in r²SCAN, r²SCAN+rVV10, PBEsol, HSE06 and DD-PBE0 has a moment of about 3 μB, but the structure was found with 1.", "In cell 2 the single points put the barrier far from the search's own, so an electronic state probably differs.", "In cell 4 the guest leaves the film damaged, so a lower way probably exists, which may be a collective one.", "In the single step over the highest top in cell 4, one of the film's atoms moves 1.9 Å, and the guest only 0.1 Å. That may be what frees the guest, or a lower chain may avoid it.", "The search in cell 4 was still finding lower chains or sites near its end."]}, "run_times": ["further relaxations at one charge, in r²SCAN at the searches' cutoff, in our DFT code, 4 runs (111 atoms): 124 to 146 s each on one H100.", "a stretch of the search for hops, in r²SCAN at the searches' cutoff, in our DFT code, 9 runs (111 atoms): 588 to 2,397 s each on one H100.", "searches for saddles and their ends with a learned potential, and not DFT, 8 runs (111 atoms): 462 to 844 s each on one shared H100.", "saddles from proposed paths, in r²SCAN at the searches' cutoff, in our DFT code, 4 runs (111 atoms): 354 to 520 s each on one H100.", "bands that could complete a lower chain, in r²SCAN at the searches' cutoff, in our DFT code, 2 runs (111 atoms): 45 to 62 s each on one H100.", "single points in r²SCAN, with the search for lower states, in our DFT code, 16 runs (110 to 111 atoms): 35 to 1,165 s each on 8 vCPUs (AMD EPYC 9755).", "single points in r²SCAN, then r²SCAN+rVV10, then PBEsol, with the search for lower states, in our DFT code, 10 runs (111 atoms): 175 to 379 s each on 8 vCPUs (AMD EPYC 9755).", "single points in HSE06, then DD-PBE0, with the search for lower states, in our DFT code, 10 runs (111 atoms): 27 to 55 s each on one H100.", "relaxations of the film with the guest taken out, in r²SCAN at the searches' cutoff, in our DFT code, 4 runs (110 atoms): 150 to 275 s each on 4 vCPUs (AMD EPYC 9755)."]}